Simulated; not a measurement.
{"formula": "La5Ge3", "space_group": "P6_3/mcm", "property": "relaxed structure and ground state", "method": {"name": "rVV10", "program": "VASP 6.6.1", "in_general": "The crystal is relaxed with density functional theory in VASP, a plane-wave PAW code, using rVV10, a nonlocal van der Waals functional, with spin. DFT starts from a learned potential's guess (PET-MAD or PET-OMat) where that lies near the starting structure, and from the starting structure too where the guess goes far. A few collinear magnetic orders are tried wherever a moment survives, and the relaxation keeps the starting symmetry unless such an order lowers it. All this is at 0 K, for perfectly ordered crystals, without zero-point energy, spin–orbit coupling or a Hubbard U. VASP gives the energies, forces and stresses, and our own optimiser moves the atoms and the cell, with the stress corrected for the finite cutoff."}, "structure": {"cell": {"a": 9.085, "c": 6.963}, "sites": [["La", "4d", "1/3", "2/3", 0], ["La", "6g", 0.2452, 0, 0.25], ["Ge", "6g", 0.6069, 0, 0.25]], "relaxed_in": "rVV10", "starting_structure": "a calculated one from the Materials Project", "before_relaxation": {"space_group": "P6_3/mcm", "cell": {"a": 9.016, "c": 6.963}, "sites": [["La", "4d", "1/3", "2/3", 0], ["La", "6g", 0.2494, 0, 0.25], ["Ge", "6g", 0.6082, 0, 0.25]]}}, "values": {"volume_Å3_per_atom": 31.11, "density_g_per_cm3": 6.09, "formation_energy_eV_per_atom": -0.667, "band_gap_eV": 0.0, "magnetic_order": "none"}, "notes_on_the_results": {"notes": ["Relaxed La₅Ge₃: space group P6_3/mcm, 16 atoms in the primitive cell, 31.11 Å³ per atom, 6.09 g/cm³", "Neighbours: La1 has 6 Ge at 3.29 Å and 8 La (2 at 3.48 and 6 at 3.91 Å). La2 has 5 Ge (2 at 3.12, 1 at 3.29 and 2 at 3.73 Å) and 6 La (2 at 3.86 and 4 at 3.91 Å). Ge has 9 La (2 at 3.12, 5 at 3.29 and 2 at 3.73 Å). The shortest Ge–Ge distance is 3.99 Å.", "Formation energy: −0.667 eV per atom, from double hcp La (space group P6_3/mmc) and Ge (space group Fd-3m).", "Magnetism: no moments. No lower state came from starting with parallel or opposed spins.", "Band gap (rVV10): none, so it is a metal. The density of states at the Fermi level, averaged over about 0.1 eV, is 1.22 per eV per atom."]}, "run_times": {"this_calculation": ["VASP, rVV10 single point, 10 runs: from 89 s (16 atoms, 12 k-points, spin-polarised, light settings) to 59 min (32 atoms, 48 k-points, spin-polarised, light settings) on 32 vCPUs, summing to 1.9 h.", "The learned potential PET-OMat, finite-difference Hessian to precondition DFT's relaxation (16 atoms): 8 s on 4 vCPUs (AMD EPYC).", "VASP, rVV10 relaxation (16 atoms, 80 k-points, 4 steps): 11 min on 32 vCPUs (AMD EPYC).", "VASP, rVV10 single point with band energies (16 atoms, 150 k-points, bands at 35 k-points): 9.1 min on 32 vCPUs (AMD EPYC).", "Together these used 71 vCPU-hours."]}}